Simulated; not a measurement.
{"formula": "Ca3GeCl8", "space_group": "R-3m", "property": "Bader charges", "method": {"name": "r²SCAN+rVV10, with Bader's analysis of the density", "program": "our DFT code", "known_error": "In our tests on over 100 crystals, our DFT code's and VASP's mean charges of an element differed by 0.01 e in the median, and by about 0.3 e at most, in perchlorates, where our DFT code's match a calculation with all the electrons."}, "notes": ["Sites are numbered by element in the order of the structure's list, and are given only where an element's atoms differ by 0.05 e or more.", "A Bader charge is not an oxidation state: in a salt it's usually smaller, and in an alloy it also counts how the atoms share the space.", "Our own script averages the atoms' charges, and gives any maximum of the density on a bond between two like atoms of a non-metal or metalloid to those atoms.", "The remaining notes are on the crystal's structure and ground state.", "The gap of a halide in r²SCAN+rVV10 is typically 25 to 35% too narrow, by our tests."], "values": {"mean_charges_e": {"Ca": 1.6, "Ge": 1.19, "Cl": -0.75}, "charges_of_unlike_sites_e": {"Cl1": -0.79, "Cl2": -0.73}, "mean_basin_volumes_Å3": {"Ca": 13.2, "Ge": 16.7, "Cl": 32.8}}, "structure": {"cell": {"a": 8.103, "c": 16.988}, "sites": [["Ca", "9d", 0.5, 0, 0.5], ["Ge", "3b", 0, 0, 0.5], ["Cl", "6c", 0, 0, 0.2485], ["Cl", "18h", 0.1637, 0.8363, 0.5823]], "relaxed_in": "r²SCAN+rVV10", "starting_structure": "a calculated one from the Alexandria database"}, "ground_state": {"method": "r²SCAN+rVV10", "program": "our DFT code", "energy_above_hull_meV_per_atom": 43, "magnetic_order": "none"}, "run_times": {"this_property": ["Our DFT code, r²SCAN+rVV10 single point with Bader charges (12 atoms, 5×5×5 k-mesh): 28 s on 4 vCPUs (Intel Xeon)."]}}